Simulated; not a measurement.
{"formula": "MnCu4Zn3", "space_group": "R-3m", "property": "altermagnetism and spin splitting", "method": {"name": "r²SCAN", "program": "dft", "known_error": "Its classing of a given order agreed with a second analysis for all 137 antiferromagnets in our tests, so it is as sure as the calculated order and structure."}, "notes": ["The remaining notes are on the crystal's structure and ground state.", "r²SCAN can give a metal moments that are too large, or that the real one lacks, and can choose the wrong order."], "structure": {"cell": {"a": 4.15, "c": 20.347}, "sites": [["Mn", "3a", 0, 0, 0], ["Cu", "6c", 0, 0, 0.1271], ["Cu", "6c", 0, 0, 0.3774], ["Zn", "3b", 0, 0, 0.5], ["Zn", "6c", 0, 0, 0.2523]], "relaxed_in": "r²SCAN", "starting_structure": "a calculated one from the Alexandria database"}, "values": {"is_altermagnet": false, "largest_spin_moment_within_a_sphere_μB": 3.87}, "ground_state": {"method": "r²SCAN", "program": "dft", "energy_above_hull_meV_per_atom": 22, "magnetic_order": "antiferromagnetic"}, "notes_on_the_results": {"notes": ["In the calculated order, spins are parallel out to 4.15 Å, and opposed in half of the Mn–Mn pairs at 7.19 Å and in half at 8.30 Å. The real crystal's pattern can be another.", "It isn't an altermagnet, since a translation takes one spin's atoms to the other's, which makes the two spins' bands the same at every k-point. None of the orders that were searched is one."]}}